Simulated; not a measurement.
{"formula": "Cs3WCl2F6", "space_group": "C2/m", "property": "refractive index and optical absorption", "method": {"name": "r²SCAN+U by independent particles, moved to HSE06's gap, without excitons, local fields, phonons or spin–orbit coupling", "program": "dft", "known_error": "We have no test on magnets, and in our tests on 54 other crystals with direct gaps over 1.2 eV, it missed the refractive index measured below the gap by 3% on average."}, "notes": ["In a magnet one shift for all transitions is crude, and those within an ion's own shell, which colour many such crystals, are missing. If p, d or f levels of W form a band edge, spin–orbit coupling mixes them, which can brighten a weak or forbidden transition, though not one that parity forbids.", "Spin–orbit coupling, which is left out, may change the gap and this spectrum.", "The onsets share the error of HSE06's gap. In our one test on a magnet of a 4d or 5d metal HSE06's gap was about 2 eV wider than the measured one, and in 44 magnetic insulators of 3d metals it missed by 0.7 eV on average.", "Coordinates of k are in the reciprocal axes of the conventional cell.", "The remaining notes are on the crystal's structure and ground state.", "The gap in r²SCAN+U may be too narrow, but a U on Mo or W can also open a gap in a crystal that is really a metal.", "The magnetic orders were compared without spin–orbit coupling, which is strong on W, and can change which is lowest.", "r²SCAN+U can choose the wrong magnetic order, or give one to a crystal that really has none.", "A U can give moments to a compound with one d electron that really has none, as it does the metal SrVO₃, and VO₂, whose ions really pair."], "caution": "The crystal's structure or ground state is in some doubt; see the notes after the results.", "values": {"refractive_index_at_long_wavelengths": 1.52, "electronic_permittivity": 2.31, "refractive_index_at_589_nm": 1.54, "birefringence_at_long_wavelengths": 0.008, "birefringence_at_589_nm": 0.009, "abbe_number": null, "onset_of_direct_absorption_at_1_per_μm_eV": 5.18, "onset_above_band_gap_eV": 2.96, "onset_of_direct_absorption_at_10_per_μm_eV": 6.36, "direct_absorption_at_589_nm_per_μm": 0, "efficiency_of_an_ideal_solar_cell_0.5_μm_thick_by_direct_absorption_percent": 0.6}, "structure": {"cell": {"a": 16.821, "b": 8.341, "c": 5.092, "beta": 90.69}, "sites": [["Cs", "2a", 0, 0, 0], ["Cs", "4f", 0.25, 0.25, 0.5], ["W", "2d", 0, 0.5, 0.5], ["Cl", "4i", 0.1956, 0, 0.9935], ["F", "4i", 0.3939, 0, 0.364], ["F", "8j", 0.035, 0.3316, 0.2772]], "relaxed_in": "r²SCAN+U (U = 3 eV on W)", "starting_structure": "a calculated one from the Alexandria database"}, "ground_state": {"method": "r²SCAN+U", "program": "dft", "energy_above_hull_meV_per_atom": 52, "magnetic_order": "ferromagnetic", "kind_of_order_is_decided_in_this_method": false}, "notes_on_the_results": {"notes": ["Every transition is moved up by 0.03 eV, which makes the least direct gap 2.23 eV, as in HSE06. That is also its band gap.", "The transition across r²SCAN+U's least direct gap, at the zone-boundary point k = (0.5, 0.5, −0.5), is forbidden or nearly so: its Kane energy 2|p|²/m is under 0.01 eV. No transition at that point up to 3.0 eV higher has a mean Kane energy of 1 eV.", "Direct absorption that is under 1 per μm, but can still matter in a thick piece, begins at the least direct gap of 2.23 eV.", "The polarisations' onsets lie close together: their spread, from where one reaches 1 per μm to where all do, is 0.02 eV.", "Up to 9 eV, the mean ε₂, smoothed by 0.1 eV, has peaks of 2.2 at 6.9 eV, 1.9 at 7.3 eV and 1.5 at 7.9 eV.", "The mean index rises by 0.0135 from 656 to 486 nm, for an Abbe number of 39.8, which doesn't count, since the crystal absorbs at or near those wavelengths.", "Sunlight (AM1.5G) offers 10.2 mA/cm² above the band gap of 2.23 eV, of which a film 500 nm thick on a mirror, with no reflection at its front, absorbs 0.3. With only the radiative loss of a perfect absorber with that gap, a film's efficiency would be 0.6%.", "The remaining notes are on the crystal's structure and ground state.", "The magnetic order is undecided, since the lowest states are too close to rank with confidence."]}, "run_times": {"this_property": ["HSE06 single point with band energies, 2 runs (12 atoms, 32 k-points, bands at 2 k-points, spin-polarised): 24 to 69 s each on 16 vCPUs.", "PBEsol+U single point, 2 runs (12 atoms, 9 k-points, spin-polarised): 8 s each on 4 vCPUs (Intel Xeon).", "PBEsol+U search for the lowest filling of the orbitals (12 atoms, 9 k-points, spin-polarised, light settings): 67 s on 4 vCPUs (Intel Xeon).", "r²SCAN+U single point with independent-particle optics (12 atoms, 120 k-points, 60-point k-mesh for the optics, 117 bands, k·p interpolation between the k-points, spin-polarised): 23 s on 16 vCPUs (AMD EPYC).", "r²SCAN+U single point with independent-particle optics (12 atoms, 120 k-points, 1 k-point for the optics, 28 empty bands, spin-polarised): 50 s on 16 vCPUs (Intel Xeon).", "Together these used 50 vCPU-minutes."]}}